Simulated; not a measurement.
{"formula": "Sr8Ag3Au2", "space_group": "Cmmm", "property": "Bader charges", "method": {"name": "r²SCAN, with Bader's analysis of the density", "program": "our DFT code", "known_error": "In our tests on over 100 crystals, our DFT code's and VASP's mean charges of an element differed by 0.01 e in the median, and by about 0.3 e at most, in perchlorates, where our DFT code's match a calculation with all the electrons."}, "notes": ["Sites are numbered by element in the order of the structure's list, and are given only where an element's atoms differ by 0.05 e or more.", "A Bader charge is not an oxidation state: in a salt it's usually smaller, and in an alloy it also counts how the atoms share the space.", "Our own script averages the atoms' charges, and gives any maximum of the density on a bond between two like atoms of a non-metal or metalloid to those atoms.", "Electrons between the atoms, as in an electride, count as an atom's unless the density has a maximum there.", "The values leave out spin–orbit coupling."], "structure": {"cell": {"a": 10.908, "b": 15.411, "c": 5.46}, "sites": [["Sr", "4i", 0, 0.1264, 0], ["Sr", "4i", 0, 0.374, 0], ["Sr", "8q", 0.2484, 0.3738, 0.5], ["Ag", "2c", 0.5, 0, 0.5], ["Ag", "4g", 0.2505, 0, 0], ["Au", "4j", 0, 0.2476, 0.5]], "relaxed_in": "r²SCAN", "starting_structure": "a calculated one from the Alexandria database"}, "values": {"mean_charges_e": {"Sr": 1.2, "Ag": -1.71, "Au": -2.23}, "charges_of_unlike_sites_e": {"Sr1": 1.17, "Sr2": 1.23, "Sr3": 1.2, "Ag1": -1.34, "Ag2": -1.9}, "mean_basin_volumes_Å3": {"Sr": 25.5, "Ag": 47.0, "Au": 56.9}}, "ground_state": {"method": "r²SCAN", "program": "our DFT code", "energy_above_hull_meV_per_atom": 79, "magnetic_order": "none"}, "run_times": {"this_property": ["Our DFT code, r²SCAN single point with Bader charges (13 atoms, 224 k-points): 28 s on 16 vCPUs (Intel Xeon)."]}}